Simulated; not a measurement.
{"formula": "C12H12CrO6", "space_group": "R3", "property": "effective masses", "method": {"name": "r²SCAN+rVV10 without spin–orbit coupling or phonons, as the bare bands' conductivity masses, averaged over each edge's carriers at 300 K", "program": "The DFT code and BoltzTraP2 26.3.1"}, "notes": ["A carrier's mass is the harmonic mean over directions.", "The distance to the next band is the least at one k-point, among the states within 0.1 eV of the edge.", "A density-of-states mass gives the effective density of states at 300 K, and can lie under the conductivity mass where a band isn't parabolic.", "Values are capped at 50 mₑ. A heavier mass is only rough, and the interpolation's noise can make it far too light.", "Coordinates of k are in the reciprocal axes of the conventional cell.", "The remaining notes are on the crystal's structure and ground state.", "In a crystal of molecules, the gap in r²SCAN+rVV10 was typically 35 to 45% narrower than by G₀W₀ in our tests."], "values": {"electron_mass_mₑ": 10, "electron_masses_by_direction_mₑ": {"in the ab plane": 7.7, "along c": 30}, "electron_density_of_states_mass_mₑ": 14, "effective_density_of_conduction_states_at_300_K_per_cm3": 1.4e+21, "conduction_bottom_at": "near k = (0, 0.02, 0.24)", "distance_to_the_next_conduction_band_eV": 0.0, "hole_mass_mₑ": "over 50", "hole_masses_by_direction_mₑ": {"in the ab plane": "over 50", "along c": "over 50"}, "hole_density_of_states_mass_mₑ": 32, "effective_density_of_valence_states_at_300_K_per_cm3": 4.5e+21, "valence_top_at": "near k = (0, 0.02, 0.24)", "distance_to_the_next_valence_band_eV": 0.0}, "structure": {"cell": {"a": 12.282, "c": 6.762}, "sites": [["Cr", "3a", 0, 0, -0.0056], ["H", "9b", 0.0087, 0.317, 0.3331], ["H", "9b", 0.0226, 0.5705, 0.8225], ["H", "9b", 0.0325, 0.5417, 0.075], ["H", "9b", 0.2136, 0.7805, 0.9079], ["C", "9b", 0.043, 0.906, 0.8408], ["C", "9b", 0.0641, 0.1327, 0.251], ["C", "9b", 0.0593, 0.5285, 0.9262], ["C", "9b", 0.1321, 0.0676, 0.2507], ["O", "9b", 0.0033, 0.399, 0.8835], ["O", "9b", 0.0712, 0.8438, 0.7492]], "relaxed_in": "r²SCAN+rVV10", "starting_structure": "a measured one from the Crystallography Open Database"}, "ground_state": {"method": "r²SCAN+rVV10", "program": "dft", "energy_above_hull_meV_per_atom": 294, "magnetic_order": "none"}, "notes_on_the_results": {"notes": ["Holes, whose edge lies at a point near k = (0, 0.02, 0.24): 170 mₑ in the ab plane and 91 along c, with a harmonic mean of 130. Their density-of-states mass, with all bands and valleys, is 31.8 mₑ. At the edge's own wavevector, the next band lies 0.05 eV lower. Among the states within 0.1 eV of the edge, that vertical distance falls to zero.", "The remaining notes are on the crystal's structure and ground state.", "Its volume ends 8% smaller than in the measured structure from which it began. The calculation leaves out thermal and zero-point expansion."], "on_the_method": {"known_error": "We have no test on crystals of molecules or on bands as narrow as its electrons' and holes', whose masses depend strongly on the functional, and whose real carriers often hop as small polarons."}}, "run_times": {"this_property": ["r²SCAN+rVV10 single point with band energies, 4 runs (31 atoms, 32 k-points): from 10 s (bands at 40 k-points) to 35 s (bands at 320 k-points) on 16 vCPUs (AMD EPYC), summing to 97 s.", "r²SCAN+rVV10 single point with band energies (31 atoms, 32 k-points, bands at 2 k-points): 7 s on 4 vCPUs (AMD EPYC).", "BoltzTraP2, band interpolation and Boltzmann transport (31 atoms, 6 bands, 264 irreducible k-points): 4 s on 4 vCPUs (AMD EPYC).", "Together these used 27 vCPU-minutes."]}}